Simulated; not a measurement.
{"formula": "CaY3Rh4", "space_group": "P4/mmm", "property": "relaxed structure and formation energy", "method": {"name": "r²SCAN", "program": "dft", "known_error": "On alloys and other crystals with few anions or none in our tests, it missed measured formation enthalpies by 0.05 eV per atom and volumes by 1.5% on average. Its competing phases and elements may have used one too. Put on one zero, their energies agreed within 0.13 meV per atom in nine of ten, but about one magnetic run in fifty ended in another state."}, "notes": ["A learned potential took the relaxation's first steps, and DFT finished it. No distortion of lower symmetry was looked for, except any that an order of spins or orbitals brings, so the crystal may be unstable against one.", "The hull is built from a list of measured and predicted phases of these elements, in the same method. Most of those were relaxed by a learned potential and then loosely by DFT, which in a few left the potential's cell as it was.", "In our tests the cohesive energies of 22 transition metals missed by 0.4 eV per atom on average, and a compound carries its elements' errors in proportion.", "The states at the Fermi level are averaged over about 0.1 eV.", "A label such as Y1 counts that element's sites, in the structure's order.", "The formation energy is relative to fcc Ca, hcp Y (ferromagnetic in r²SCAN, unlike the real metal; the moments lower that metal by about 40 meV per Y atom) and fcc Rh.", "Our list of phases has no other structure of this formula, so none was compared."], "values": {"formation_energy_eV_per_atom": -0.757, "energy_above_hull_meV_per_atom": 5, "cohesive_energy_eV_per_atom": 5.28, "band_gap_eV": 0.0, "states_at_fermi_level_per_eV_per_atom": 0.38, "unenhanced_sommerfeld_coefficient_mJ_per_K2_per_mol_of_atoms": 0.9, "density_g_per_cm3": 7.54, "volume_Å3_per_atom": 19.79, "magnetic_order": "none", "dimensions_of_bonding": 3, "is_polar": false, "nearest_neighbours_Å": {"Y–Rh": 2.92, "Ca–Rh": 2.98}, "neighbours": {"Ca": "8 Rh at 2.98 Å and 6 Y at 3.41 Å", "Y1": "8 Rh at 2.92 Å, 4 Y at 3.41 Å and 2 Ca at 3.41 Å", "Y2": "8 Rh at 2.98 Å, 4 Ca at 3.41 Å and 2 Y at 3.41 Å", "Y3": "8 Rh at 2.92 Å and 6 Y at 3.41 Å", "Rh": "6 Y (4 at 2.92 and 2 at 2.98 Å), 2 Ca at 2.98 Å and 6 Rh (1 at 3.32, 4 at 3.41 and 1 at 3.50 Å)"}, "lowest_mixture_of_other_formulas": [{"formula": "CaY5Rh6", "space_group": "Immm", "share_of_atoms": 0.871, "formation_energy_eV_per_atom": -0.801, "structure_is_from": "Alexandria"}, {"formula": "CaYRh4", "space_group": "F-43m", "share_of_atoms": 0.073, "formation_energy_eV_per_atom": -0.627, "structure_is_from": "Alexandria"}, {"formula": "Ca5Rh2", "space_group": "C2/c", "share_of_atoms": 0.057, "formation_energy_eV_per_atom": -0.333, "structure_is_from": "Alexandria"}], "energy_above_that_mixture_meV_per_atom": 5}, "structure": {"cell": {"a": 4.816, "c": 6.825}, "sites": [["Ca", "1a", 0, 0, 0], ["Y", "1b", 0, 0, 0.5], ["Y", "1c", 0.5, 0.5, 0], ["Y", "1d", 0.5, 0.5, 0.5], ["Rh", "4i", 0, 0.5, 0.2567]], "relaxed_in": "r²SCAN", "before_relaxation": {"source": "a calculated one from the Alexandria database", "space_group": "P4/mmm", "cell": {"a": 4.863, "c": 6.827}, "sites": [["Ca", "1a", 0, 0, 0], ["Y", "1b", 0, 0, 0.5], ["Y", "1c", 0.5, 0.5, 0], ["Y", "1d", 0.5, 0.5, 0.5], ["Rh", "4i", 0, 0.5, 0.2563]]}}, "notes_on_the_results": {"notes": ["The relaxed crystal is itself among the listed phases, one from Alexandria.", "No lower state came from starting with parallel spins."]}, "run_times": {"relaxation_and_ground_state": ["The learned potential PET-MAD, first guess at the structure, which DFT may not use (8 atoms): 11 s on 4 vCPUs (Intel Xeon).", "r²SCAN single point, 5 runs (8 atoms): from 6 s (192 k-points, light settings) to 13 s (500 k-points) on 4 vCPUs (AMD EPYC), summing to 55 s.", "r²SCAN relaxation (8 atoms, 256 k-points, 4 steps): 20 s on 4 vCPUs (AMD EPYC).", "r²SCAN single point with band energies (8 atoms, 256 k-points, bands at 149 k-points): 18 s on 4 vCPUs (AMD EPYC).", "Together these used 6.9 vCPU-minutes."]}}